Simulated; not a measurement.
{"formula": "CuBr", "space_group": "F-43m", "property": "relaxed structure and ground state", "method": {"name": "BLYP", "program": "dft", "in_general": "The crystal is relaxed with density functional theory in a plane-wave PAW code, using BLYP, a GGA functional, with spin. DFT starts from a learned potential's guess (PET-MAD or PET-OMat) where that lies near the starting structure, and from the starting structure too where the guess goes far. A few collinear magnetic orders are tried wherever a moment survives, and the relaxation keeps the starting symmetry unless such an order lowers it. All this is at 0 K, for perfectly ordered crystals, without zero-point energy, spin–orbit coupling, a Hubbard U or long-range dispersion forces."}, "values": {"volume_Å3_per_atom": 25.31, "density_g_per_cm3": 4.71, "formation_energy_eV_per_atom": -0.343, "band_gap_eV": 0.38, "least_direct_gap_eV": 0.38, "magnetic_order": "none"}, "structure": {"cell": {"a": 5.872}, "sites": [["Cu", "4a", 0, 0, 0], ["Br", "4c", 0.25, 0.25, 0.25]], "relaxed_in": "BLYP", "starting_structure": "a measured one from the Crystallography Open Database", "before_relaxation": {"space_group": "F-43m", "cell": {"a": 5.695}, "sites": [["Cu", "4a", 0, 0, 0], ["Br", "4c", 0.25, 0.25, 0.25]]}}, "measured": ["Measured at an unlisted temperature: a = 5.695 Å (Hull and Keen, Physical Review B, 1994; COD 9013929). The relaxed volume is 9.6% larger."], "notes_on_the_results": {"notes": ["Relaxed CuBr: space group F-43m, 2 atoms in the primitive cell, 25.31 Å³ per atom, 4.71 g/cm³", "Neighbours: Cu has 4 Br at 2.54 Å [CuBr₄ tetrahedron]. Br has 4 Cu at 2.54 Å.", "Formation energy: −0.343 eV per atom, from fcc Cu (space group Fm-3m) and solid Br₂ (space group Cmce).", "Magnetism: no moments. No lower state came from starting with parallel or opposed spins.", "Band gap (BLYP): 0.38 eV, direct, at Γ."]}, "run_times": {"this_calculation": ["BLYP single point, 6 runs: from 1 s (2 atoms, 6×6×6 k-mesh, light settings) to 3 s (4 atoms, 108 k-points, spin-polarised, light settings) on 4 vCPUs (Intel Xeon), summing to 10 s.", "BLYP relaxation (2 atoms, 432 k-points, 5 steps): 5 s on 4 vCPUs (Intel Xeon).", "BLYP single point with band energies, 2 runs (2 atoms, 432 k-points): 2 s (bands at 96 k-points) and 6 s (bands at 2 k-points) on 4 vCPUs (Intel Xeon).", "Together these used 92 vCPU-seconds."]}}